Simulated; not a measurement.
{"formula": "LiSrRuF6", "space_group": "P312", "property": "magnetic ground state among collinear orders", "method": {"name": "r²SCAN", "program": "dft", "known_error": "On insulators without a U in our tests, it told rightly whether a magnet has a net moment or is an antiferromagnet in 124 of 135, missed measured ordered moments by 0.4 μB on average, and gave an order to 9 of 22 that really have none. Its competing phases and elements may have used any of our builds. Put on one zero, their energies agreed within 0.13 meV per atom in nine of ten, but about one magnetic run in fifty ended in another state."}, "notes": ["The moments are spins alone, and a site's is that within a sphere whose radius is about 0.4 of its atom's shortest bond. That holds only a third to three quarters of a 4d or 5d ion's spin."], "caution": "Some of these results are doubtful; see the notes after them.", "values": {"magnetic_order": "ferromagnetic", "kind_of_order_is_decided_in_this_method": false, "net_moment_μB_per_formula_unit": 1.0, "magnetisation_T": 0.092, "site_moments_μB": {"Ru": 0.66}, "list_of_orders": [{"order": "spins opposed in 3/4 of the Ru–Ru pairs at 5.26 Å", "energy_meV_per_magnetic_atom": -0.1}, {"order": "spins opposed in 1/4 of the Ru–Ru pairs at 5.26 Å", "energy_meV_per_magnetic_atom": -0.1}, {"order": "spins opposed in 5/8 of the Ru–Ru pairs at 5.26 Å", "energy_meV_per_magnetic_atom": 0.0}, {"order": "spins opposed in half of the Ru–Ru pairs at 5.26 Å", "energy_meV_per_magnetic_atom": 0.0}, {"order": "parallel spins", "energy_meV_per_magnetic_atom": 0}]}, "structure": {"cell": {"a": 5.264, "c": 5.258}, "sites": [["Li", "1a", 0, 0, 0], ["Sr", "1d", "1/3", "2/3", 0.5], ["Ru", "1e", "2/3", "1/3", 0], ["F", "6l", 0.3395, 0.0272, 0.7898]], "relaxed_in": "r²SCAN", "starting_structure": "a calculated one from the Alexandria database"}, "ground_state": {"method": "r²SCAN", "program": "dft", "energy_above_hull_meV_per_atom": 43}, "notes_on_the_results": {"notes": ["By their coarse meshes of k-points, the list's energies can be several meV off.", "The lowest orders that were compared lie within 1 meV per magnetic atom of each other, so in this method the crystal would order only below about 10 K, if at all, unless other pairs of spins couple more strongly.", "The magnetic order is undecided, since the lowest states are too close to rank with confidence. One of them has opposed spins and no net moment, and the values are for another.", "No state is clearly lower than this one, of those found from six collinear starts. The list's distances and energies, per Ru, are from rougher runs with fewer k-points, on the structure relaxed from parallel spins. With the full k-points, and relaxed only where that promised a gain, the best other state lies 0.1 meV per Ru lower. That is so slight that parallel spins are shown by convention. The list leaves out the state without moments, which lies at +492.", "Without a U, the gap in r²SCAN of a compound with moments on an open d shell can be several times too narrow.", "The ground state leaves out spin–orbit coupling, which is strong on Ru, and can change or remove the moments, and with them the order and any gap."]}}